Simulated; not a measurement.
{"formula": "YbPuO4", "space_group": "R-3m", "property": "effective masses", "method": {"name": "r²SCAN without spin–orbit coupling or phonons, as the bare bands' conductivity masses, averaged over each edge's carriers at 300 K", "program": "The DFT code and BoltzTraP2 26.3.1", "known_error": "We have no test on magnets or on bands as narrow as its electrons', whose masses depend strongly on the functional, and whose real carriers often hop as small polarons."}, "notes": ["A carrier's mass is the harmonic mean over directions.", "The distance to the next band is the least at one k-point, among the states within 0.1 eV of the edge.", "A density-of-states mass is that of one band with both spins which would hold as many carriers.", "The moments are held in their order, which a real crystal may have lost at 300 K. Another order, even of nearly the same energy, can halve or double a heavy mass.", "Values are capped at 50 mₑ. A heavier mass is only rough, and the interpolation's noise can make it far too light.", "In reality an actinide's 5f bands are much changed by spin–orbit coupling and by correlation, which are left out, so the figures for any edge that is made of them are only a rough guide.", "Coordinates of k are in the reciprocal axes of the conventional cell.", "The remaining notes are on the crystal's structure and ground state.", "r²SCAN binds trivalent Yb too weakly, by about 0.6 eV for each Yb atom beyond its usual error, and divalent YbCl₂ by 0.4, in our tests against measurement. It also puts Yb's filled 4f levels too high, which narrows the gap of a compound of divalent Yb or closes it.", "A partly filled 5f shell has several states in r²SCAN, and a calculation can end in one that is up to 0.1 eV per atom above the lowest, with another gap and another ranking of the magnetic orders.", "r²SCAN puts the filled 5f levels of plutonium too high and the empty ones too low, so the real gap may be much wider than r²SCAN's, as it was by 1.5 to 2 eV in our tests of three dioxides.", "r²SCAN can choose the wrong magnetic order, or give one to a crystal that really has none."], "caution": "Some of these results are doubtful; see the notes after them.", "structure": {"cell": {"a": 3.813, "c": 17.588}, "sites": [["Yb", "3a", 0, 0, 0], ["Pu", "3b", 0, 0, 0.5], ["O", "6c", 0, 0, 0.1301], ["O", "6c", 0, 0, 0.3798]], "relaxed_in": "r²SCAN", "starting_structure": "a calculated one from the Alexandria database"}, "values": {"electron_mass_mₑ": 16, "electron_masses_by_direction_mₑ": {"in the ab plane": 11, "along c": "over 50"}, "electron_density_of_states_mass_mₑ": 9.8, "effective_density_of_conduction_states_at_300_K_per_cm3": 7.7e+20, "conduction_bottom_at": "zone-boundary point k = (0, 0, 1.5)", "distance_to_the_next_conduction_band_of_its_spin_eV": 0.65, "distance_to_the_conduction_bottom_of_the_other_spin_eV": 1.49, "hole_mass_mₑ": 2.0, "hole_masses_by_direction_mₑ": {"in the ab plane": 2.2, "along c": 1.6}, "hole_density_of_states_mass_mₑ": 2.2, "effective_density_of_valence_states_at_300_K_per_cm3": 7.9e+19, "valence_top_at": "Γ", "distance_to_the_next_valence_band_of_its_spin_eV": 0.0, "distance_to_the_valence_top_of_the_other_spin_eV": 1.07}, "ground_state": {"method": "r²SCAN", "program": "dft", "energy_above_hull_meV_per_atom": 0, "magnetic_order": "ferrimagnetic"}, "notes_on_the_results": {"notes": ["Electrons, whose edge lies at the zone-boundary point k = (0, 0, 1.5): 11.2 mₑ in the ab plane and 180 along c, with a harmonic mean of 16.3. Their density-of-states mass, that of one band with both spins which would hold as many carriers as all their valleys do, is 9.77 mₑ. At the edge's own wavevector, the next band of its spin lies 0.99 eV higher. Among the states within 0.1 eV of the edge, that vertical distance falls to about 0.65 eV. The other spin's edge lies about 1.49 eV higher.", "Two bands of one spin meet at the valence top, to within 5 meV.", "HSE06 puts the conduction bottom at zone-boundary point k = (0.5, 0, 0.5), so the electrons' masses may differ from these.", "The gap of these bands, 0.43 eV, is well under HSE06's, 2.56, so their edges may be other states than the real ones, or have other shapes.", "The remaining notes are on the crystal's structure and ground state.", "The ground state's moments on plutonium are the spins alone, without the orbital moments that spin–orbit coupling brings. The real moments on plutonium, and their order, may be quite different, or they may vanish."]}, "run_times": {"this_property": ["r²SCAN single point with band energies, 3 runs (6 atoms, 500 k-points, spin-polarised): from 76 s (bands at 99 k-points) to 90 s (bands at 98 k-points) on 4 vCPUs (Intel Xeon), summing to 4.1 min.", "r²SCAN single point with band energies, 2 runs (6 atoms, 500 k-points, bands at 320 k-points, spin-polarised): 25 to 26 s each on 16 vCPUs (Intel Xeon).", "BoltzTraP2, band interpolation and Boltzmann transport (6 atoms, 3 bands, 316 irreducible k-points): 13 s on 4 vCPUs (AMD EPYC).", "Together these used 31 vCPU-minutes."]}}